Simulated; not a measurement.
{"formula": "Sc4Mg3Fe", "space_group": "P4/mmm", "property": "magnetic moments under pressure", "method": {"name": "r²SCAN, from cells of slightly less and more volume with the shape and atoms relaxed, at 0 K", "program": "dft", "known_error": "In our tests of r²SCAN on three strongly magnetic metals, the net moment's fall with pressure was within 12% of the measured one in two of them, but three times too small in YFe₂, and in 29 crystals whose d ln m/d ln V was 1 or more, another meta-GGA found no magnetic order in half, and typically differed by a factor of two in the rest."}, "notes": ["The remaining notes are on the crystal's structure and ground state.", "r²SCAN puts the magnetic metals Cr, Fe and Co too low in energy beside many of their compounds, so one that has been made can seem unstable, most of all where that element is among its competing phases.", "r²SCAN can give a metal moments that are too large, or that the real one lacks, and can choose the wrong order."], "caution": "The crystal's structure or ground state is in some doubt; see the notes after the results.", "values": {"log_moment_slope_with_log_volume": 1.44, "hydrostatic_bulk_modulus_GPa": 53.3}, "structure": {"cell": {"a": 3.25, "c": 16.458}, "sites": [["Sc", "2g", 0, 0, 0.1354], ["Sc", "2g", 0, 0, 0.4079], ["Mg", "1c", 0.5, 0.5, 0], ["Mg", "2h", 0.5, 0.5, 0.2687], ["Fe", "1d", 0.5, 0.5, 0.5]], "relaxed_in": "r²SCAN", "starting_structure": "a calculated one from the Alexandria database"}, "ground_state": {"method": "r²SCAN", "program": "dft", "energy_above_hull_meV_per_atom": 37, "magnetic_order": "antiferromagnetic", "kind_of_order_is_decided_in_this_method": false}, "notes_on_the_results": {"notes": ["With 2% less and more volume (steps of 0.02 in ln V), and the shape and atoms relaxed, in the same magnetic order, the pressure changes by +1.11 and −1.02 GPa, which is a bulk modulus of 53.3 GPa. Each 1% of volume changes a by 0.27% and c by 0.46%.", "The integral of the spin density's size, which is 0.45 μB per atom, changes by −2.97% when squeezed and by +2.79% when stretched, so d ln m/d ln V is 1.44.", "The remaining notes are on the crystal's structure and ground state.", "The magnetic order is undecided, since the lowest states are too close to rank with confidence."]}, "run_times": {"this_property": ["r²SCAN relaxation in a fixed cell, 5 runs (16 atoms, 242 k-points, spin-polarised): from 28 s (2 steps) to 55 s (3 steps) on 16 vCPUs (AMD EPYC), summing to 3.6 min."]}}